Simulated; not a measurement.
{"formula": "NiSi", "space_group": "Pnma", "property": "shifts of the vibrations at Γ with pressure", "method": {"name": "harmonic modes at Γ, from force constants by perturbation theory in r²SCAN, in cells with 2% less and more volume, with the shape and atoms relaxed", "program": "The DFT code, with our own scripts for the modes and their slopes", "known_error": "In our only test on a metal, Sb, the slope was nearly twice the measured one, while in 14 insulators without moments, half of 62 measured slopes, all under 10 cm⁻¹ per GPa, were met within 0.4."}, "notes": ["A Grüneisen parameter is −d ln ν/d ln V, and a slope is that times the frequency over the bulk modulus, both at zero pressure and 0 K.", "In our tests, two codes' Grüneisen parameters differed by up to 0.15 for lines above 170 cm⁻¹, and mostly by up to 0.4 for those from 90 to 150, and none under 90 was compared. For a line near 90 cm⁻¹ that pressure softens fast, they were −5.9 and −4.4.", "The k-points can move a metal's low modes far: in our tests a denser mesh raised one by half in one metal, and made a large imaginary one real in another."], "caution": "The crystal's structure or ground state is in some doubt; see the notes after the results.", "values": {"highest_mode_slope_cm-1_per_GPa": 3.3, "highest_mode_gruneisen_parameter": 1.43, "least_gruneisen_parameter_of_modes_from_50_cm-1": 1.12, "modes": [{"frequency_cm-1": 159, "symmetry": "B1g", "allowed_in": "Raman", "gruneisen_parameter": 1.5, "slope_cm-1_per_GPa": 1.4, "kinetic_energy_and_motion": "Ni 75%, Si 25%"}, {"frequency_cm-1": 207, "symmetry": "Ag", "allowed_in": "Raman", "gruneisen_parameter": 1.55, "slope_cm-1_per_GPa": 1.8, "kinetic_energy_and_motion": "Ni 96%"}, {"frequency_cm-1": 225, "symmetry": "Ag", "allowed_in": "Raman", "gruneisen_parameter": 1.82, "slope_cm-1_per_GPa": 2.3, "kinetic_energy_and_motion": "Ni 82%, Si 18%"}, {"frequency_cm-1": 236, "symmetry": "B2g", "allowed_in": "Raman", "gruneisen_parameter": 1.12, "slope_cm-1_per_GPa": 1.5, "kinetic_energy_and_motion": "Ni 71%, Si 29%"}, {"frequency_cm-1": 300, "symmetry": "Ag", "allowed_in": "Raman", "gruneisen_parameter": 1.73, "slope_cm-1_per_GPa": 2.9, "kinetic_energy_and_motion": "Si 97%"}, {"frequency_cm-1": 330, "symmetry": "B3g", "allowed_in": "Raman", "gruneisen_parameter": 2.01, "slope_cm-1_per_GPa": 3.7, "kinetic_energy_and_motion": "Si 93%"}, {"frequency_cm-1": 343, "symmetry": "B2g", "allowed_in": "Raman", "gruneisen_parameter": 1.96, "slope_cm-1_per_GPa": 3.8, "kinetic_energy_and_motion": "Si 78%, Ni 22%; stretches Ni–Si"}, {"frequency_cm-1": 347, "symmetry": "B1g", "allowed_in": "Raman", "gruneisen_parameter": 2.37, "slope_cm-1_per_GPa": 4.6, "kinetic_energy_and_motion": "Si 75%, Ni 25%; stretches Ni–Si"}, {"frequency_cm-1": 368, "symmetry": "Ag", "allowed_in": "Raman", "gruneisen_parameter": 1.58, "slope_cm-1_per_GPa": 3.3, "kinetic_energy_and_motion": "Si 81%, Ni 19%; stretches Ni–Si"}, {"frequency_cm-1": 414, "symmetry": "B2g", "allowed_in": "Raman", "gruneisen_parameter": 1.43, "slope_cm-1_per_GPa": 3.3, "kinetic_energy_and_motion": "Si 92%; stretches Ni–Si"}], "other_modes_as_cm-1_and_gruneisen_parameter": [[170, 2.04], [189, 1.2], [197, 2.75], [228, 1.41], [263, 1.99], [287, 1.79], [302, 1.79], [303, 1.53], [334, 1.95], [394, 1.43], [396, 1.37]], "bulk_modulus_GPa": 178, "percent_change_of_axes_for_1_percent_of_volume": {"a": 0.36, "b": 0.17, "c": 0.48}}, "measured": ["The measured highest Raman-active phonon that isn't an LO mode is 398 cm⁻¹, the highest of the Raman lines seen, at room temperature, by Raman scattering, on a polycrystalline film (Karabko et al., Journal of Applied Physics, 2009).", "A measured frequency includes anharmonicity, which a harmonic one leaves out, and a mode that the measurement doesn't see can lie higher.", "Measured: bulk modulus 165 GPa (powder, 300 K, synchrotron X-ray diffraction in a diamond anvil cell)."], "structure": {"cell": {"a": 5.105, "b": 3.353, "c": 5.559}, "sites": [["Ni", "4c", 0.0079, 0.25, 0.1888], ["Si", "4c", 0.1787, 0.25, 0.584]], "relaxed_in": "r²SCAN", "starting_structure": "a measured one from the Crystallography Open Database"}, "ground_state": {"method": "r²SCAN", "program": "dft", "energy_above_hull_meV_per_atom": 0, "magnetic_order": "none"}, "notes_on_the_results": {"notes": ["A separate calculation of its harmonic spectrum, by frozen waves, found no imaginary mode at its own wavevectors.", "The remaining notes are on the crystal's structure and ground state.", "Learned potentials relaxed some other structures of this formula and put them higher, and DFT didn't calculate them, so one may still be lower."]}, "run_times": {"this_property": ["r²SCAN relaxation in a fixed cell, 8 runs (8 atoms, 924 k-points): from 11 s (3 steps) to 31 s (4 steps) on 16 vCPUs, summing to 2.2 min.", "r²SCAN DFPT Γ-point phonons with their ground state, 3 runs (8 atoms, 924 k-points): 4.3 to 11 min each on 16 vCPUs, summing to 23 min.", "Together these used 6.8 vCPU-hours."]}}